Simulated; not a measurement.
{"formula": "La2BiO5", "space_group": "C2", "property": "electronic permittivity and Born charges", "method": {"name": "HSE06 perturbation theory, with the ions held, on the structure from r²SCAN", "program": "dft", "known_error": "In our tests of HSE06 on 19 crystals without moments, the electronic permittivity was typically 2% from the measured one, and at worst 35% too low."}, "notes": ["The indices and the reflectance, at normal incidence, hold well below the gap and above the vibrations, and the polarisability is by Clausius and Mossotti's relation. A single permittivity is a mean over directions, and the single index and the reflectance follow from the mean electronic permittivity. The principal indices are listed lowest first, and the birefringence is their spread.", "Tensors have x along a and y in the plane of a and b, and a Born tensor is that of the atom at its site's listed position, with a row for each direction of the field. An element's sites are numbered in the structure's order.", "The structure's stability wasn't tested in HSE06.", "The values leave out spin–orbit coupling.", "The remaining notes are on the crystal's structure and ground state.", "The gap in r²SCAN is typically 20 to 30% too narrow, by our tests."], "caution": "Some of these results are doubtful; see the notes after them.", "values": {"electronic_permittivity": 4.37, "refractive_index": 2.09, "principal_refractive_indices": [2.049, 2.095, 2.126], "birefringence": 0.077, "reflectance_below_the_gap": 0.124, "electronic_polarisability_Å3_per_formula_unit": 17.1, "electronic_permittivity_tensor": [[4.42, 0, 0.05], [0, 4.2, 0], [0.05, 0, 4.49]], "born_charges_e": [{"site": "La1", "mean": 4.32, "tensor": [[5.33, 0, -0.04], [0, 2.61, 0], [0.05, 0, 5.02]]}, {"site": "La2", "mean": 4.29, "tensor": [[3.88, 0, 0.29], [0, 4.06, 0], [-0.06, 0, 4.93]]}, {"site": "La3", "mean": 4.08, "tensor": [[3.1, 0, -0.22], [0, 4.48, 0], [-0.19, 0, 4.67]]}, {"site": "La4", "mean": 4.11, "tensor": [[4.77, 0, -0.04], [0, 4.5, 0], [-0.08, 0, 3.06]]}, {"site": "Bi1", "mean": 4.74, "tensor": [[4.69, 0, 0.34], [0, 4.46, 0], [0.32, 0, 5.08]]}, {"site": "Bi2", "mean": 3.5, "tensor": [[4.5, 0, -0.15], [0, 2.24, 0], [-0.06, 0, 3.75]]}, {"site": "O1", "mean": -2.29, "tensor": [[-1.96, 0.02, -0.29], [0.1, -2.63, 0.65], [-0.17, 0.5, -2.3]]}, {"site": "O2", "mean": -2.63, "tensor": [[-2.8, 0.43, 0.18], [0.15, -2.36, -0.18], [0.18, -0.45, -2.73]]}, {"site": "O3", "mean": -2.52, "tensor": [[-2.66, -0.06, -0.11], [-0.23, -2.28, -0.26], [-0.09, -0.04, -2.62]]}, {"site": "O4", "mean": -2.6, "tensor": [[-2.84, -0.04, -0.83], [0.21, -2.02, 0.17], [-0.84, -0.11, -2.92]]}, {"site": "O5", "mean": -2.48, "tensor": [[-2.87, 0.02, 0.97], [-0.03, -1.88, 0], [0.94, -0.1, -2.68]]}]}, "structure": {"cell": {"a": 5.684, "b": 17.008, "c": 5.613, "beta": 93.78}, "sites": [["La", "2a", 0, 0, 0], ["La", "2a", 0, 0.3247, 0], ["La", "2a", 0, 0.6618, 0], ["La", "2b", 0, 0.1633, 0.5], ["Bi", "2b", 0, 0.5115, 0.5], ["Bi", "2b", 0, 0.8074, 0.5], ["O", "4c", 0.1603, 0.4259, 0.7337], ["O", "4c", 0.2351, 0.7451, 0.2616], ["O", "4c", 0.2383, 0.585, 0.7373], ["O", "4c", 0.2495, 0.2531, 0.2447], ["O", "4c", 0.248, 0.5518, 0.2616]], "relaxed_in": "r²SCAN", "starting_structure": "a calculated one from the Alexandria database"}, "ground_state": {"method": "r²SCAN", "program": "dft", "energy_above_hull_meV_per_atom": 109, "magnetic_order": "none"}, "notes_on_the_results": {"notes": ["Where the gap without exact exchange is narrow or closed, as it is here, HSE06's electronic permittivity can be far off. In our test on PbS, as HSE06 relaxed it, it was 24% too low."]}, "run_times": {"this_property": ["HSE06 single point (16 atoms, 18 k-points): 33 s on 16 vCPUs (Intel Xeon).", "HSE06 DFPT permittivity and Born charges with their ground state (16 atoms, 18 k-points, further k-points of its own for the field's response): 2.4 min on 16 vCPUs (Intel Xeon).", "Together these used 46 vCPU-minutes."]}}